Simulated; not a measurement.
{"formula": "Y4SnS2", "space_group": "Cmcm", "property": "optical response and colour of a metal", "method": {"name": "r²SCAN+rVV10", "program": "dft", "known_error": "In our tests on 21 metals, its reflectance near 633 nm missed the measured one by 4 percentage points in the median, but by 19 to 28 in copper, TiN and AuAl₂, and in an earlier test by 38 in VN."}, "notes": ["The spectrum is that of independent particles, without local fields or spin–orbit coupling. The free electrons' damping isn't calculated, but taken as 0.1 eV. The transitions between bands are smeared by 0.1 eV, and their lifetimes, which would smooth peaks and dips, are left out.", "A reflectance is a flat surface's at normal incidence, and the colour is that of its mirror reflection in daylight. They and ε are means over polarisations. The film is free-standing and has that mean ε, and the sunlight is AM1.5G. The sphere is far smaller than the wavelength, and a value for a range is a mean over photon energy.", "The lowest plasmon is taken as the first energy at which ε₁ rises through zero with an ε₂ under 2, or under 5 if that zero is sharp. The strongest peak of energy loss can lie far higher. Over 8 eV ε₁ often grazes zero, so the plasmon can be many eV wide, and another zero could have counted. Its energy hasn't been tested against measurement."], "values": {"unscreened_plasma_energy_of_free_electrons_eV": 2.35, "least_unscreened_plasma_energy_over_polarisations_eV": 1.83, "polarisation_of_plasmon_and_onset": "along b", "lowest_plasmon_eV": 15.08, "interband_onset_eV": null, "reflectance_percent": {"450 nm": 39, "550 nm": 38, "633 nm": 40, "650 nm": 40}, "permittivity_at_633_nm": {"ε1": 3.9, "ε2": 11}, "interband_ε2": {"0.5 eV": 41, "0.75 eV": 36, "1 eV": 21, "1.25 eV": 13, "1.5 eV": 10, "2 eV": 11, "3 eV": 9.0, "5 eV": 6.3}, "colour_CIELAB": {"L*": 69, "a*": 2, "b*": 0, "C*": 2}, "sunlight_absorbed_by_an_opaque_piece_percent": 54, "daylight_through_a_10_nm_film_percent": 39, "width_of_hyperbolic_range_eV": 0.0, "absorption_of_a_small_sphere_in_water_um2_per_um3": {"400 to 700 nm": 19, "700 to 1350 nm": 9.4}, "mean_interband_ε2_from_800_to_2500_nm": 23}, "structure": {"cell": {"a": 4.082, "b": 12.821, "c": 13.264}, "sites": [["Y", "4a", 0, 0, 0], ["Y", "4c", 0, 0.4355, 0.25], ["Y", "8f", 0, 0.2663, 0.6177], ["Sn", "4c", 0, 0.1101, 0.25], ["S", "8f", 0, 0.3668, 0.0586]], "relaxed_in": "r²SCAN+rVV10", "starting_structure": "a calculated one from the Alexandria database"}, "ground_state": {"method": "r²SCAN+rVV10", "program": "dft", "energy_above_hull_meV_per_atom": 27, "magnetic_order": "none"}, "notes_on_the_results": {"notes": ["The free electrons' plasma energy is 2.35 eV (2.5 along a, 2.6 along b and 1.8 along c). The plasmon is given for light polarised along b, where the crystal conducts best. That polarisation's ε₁ first rises through zero at 1.67 eV, but with an ε₂ of 8.6 that is too damped to count as a plasmon. The lowest zero that is sharp, or has little loss, is the plasmon at 15.08 eV.", "Up to 8 eV, the mean ε₂ of the transitions between bands has a local peak of 7.1 at 6.3 eV. For light polarised along b, the ε₂ of the transitions between bands is already over 1 at 0.3 eV, the lowest energy that is looked at, so no onset is given. A clear window, in which it stays under 1 just above the plasmon, is looked for only where the plasmon lies under 5 eV.", "At 633 nm, depending on the polarisation, it reflects 40% along a, 39% along b and 42% along c, a contrast of 3 points.", "The absorption of a small sphere of it in water has no strong, clear peak between 0.5 and 5 eV, but rises to 52 μm² per μm³ by 5 eV. The sphere's plasmon needs ε₁ near −3.5 and a small ε₂.", "From 0.39 eV to 1.67 eV, ε₁ is negative for one polarisation and positive for another, and that is the widest of several such stretches. But to count as hyperbolic it has to be larger in size than ε₂ in both, and no such range is 0.05 eV wide. Within that stretch it comes nearest at 1.19 eV, where ε is −10 + 16i along a, −8.3 + 16i along b and 6.5 + 10i along c."]}, "run_times": {"this_property": ["r²SCAN+rVV10 single point with independent-particle optics (14 atoms, 192 k-points, 208 bands, k·p interpolation between the k-points): 60 s on 16 vCPUs (AMD EPYC)."]}}